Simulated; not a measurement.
{"formula": "LiI", "space_group": "Fm-3m", "property": "the optical frequencies, with the atoms that move in each", "method": {"name": "lattice dynamics at Γ, starting from the crystal as relaxed in rev-vdW-DF2", "program": "VASP 6.6.1", "run_in": "rev-vdW-DF2", "as_run": ["VASP calculated the vibrations at Γ from displacements in rev-vdW-DF2, for the relaxed crystal."], "in_general": "The harmonic frequencies at the zone centre of the primitive cell are calculated in the ground state's own method and magnetic order, for a metal or an insulator. They leave out the longitudinal shift, anharmonicity and the rest of the zone, so they can't show that a crystal is stable. Against 15 or more crystals' measurements, r²SCAN's and HSE06's highest frequency was typically 2 or 3% off, more if soft. Our DFT code gives the force constants, or VASP the forces on displaced atoms, from which our own scripts take them. The scripts impose the crystal's symmetry and the acoustic sum rule, and find the modes."}, "notes": ["VASP calculated the vibrations at Γ from displacements in rev-vdW-DF2, for the relaxed crystal."], "structure": {"cell": {"a": 5.961}, "sites": [["Li", "4a", 0, 0, 0], ["I", "4b", 0.5, 0.5, 0.5]], "relaxed_in": "rev-vdW-DF2", "starting_structure": "a measured one from the Crystallography Open Database"}, "values": {"lowest_optical_vibration_at_Γ_in_cm⁻¹": 145, "highest_vibration_at_Γ_without_the_longitudinal_shift_in_cm⁻¹": 145}, "notes_on_the_results": {"notes": ["Optical vibrations at Γ in cm⁻¹: 145 (×3). Its kinetic energy is 95% Li. In a polar crystal these are the transverse frequencies.", "Each element's frequency in cm⁻¹, if one of its atoms moved in every primitive cell, all in step, with the other atoms held, as a root mean square over sites and directions: Li 142 and I 33. The root mean square of all the frequencies at Γ, with the three acoustic ones as zero, is 103 cm⁻¹."]}, "run_times": {"this_calculation": ["VASP, rev-vdW-DF2 forces in one displaced cell for Γ phonons, 2 runs (2 atoms, 6×6×6 k-mesh): 13 to 17 s each on 16 vCPUs."]}}